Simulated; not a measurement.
{"material": "amorphous Ta₆₄Nb₂₇Si₉ oxide", "nominal_atomic_percent": {"Nb": 7.81, "O": 71.06, "Si": 2.6, "Ta": 18.52}, "how_its_cells_were_made": "The learned potential PET-MAD-S 1.6 cooled 6 melts of about 99 atoms (starting temperature 4200 to 4400 K) at 93 to 97 K/ps, with its pressure corrected to DFT's, to 45% of their starting temperature, and then to 300 K in a few ps. VASP, in r²SCAN+rVV10 without spin, then relaxed each glass's atoms and volume at 0 K. Springs kept the hot anions from pairing. So fast a quench leaves more disorder than a real glass has, and the composition may really crystallise or unmix.", "cell": "Number 4 of 6. One cell's values scatter about the glass's.", "atoms_in_the_cell": {"Nb": 8, "O": 69, "Si": 2, "Ta": 18}, "structure": {"method": "A learned potential's quench, last relaxed in r²SCAN+rVV10 by our DFT code.", "cubic_cell_side_angstrom": 11.13, "positions_angstrom": {"Nb": [[10.07, 4.4, 2.5], [2.19, 1.02, 0.33], [2.64, 2.12, 5.62], [6.57, 5.61, 7.5], [0.56, 9.48, 0.83], [1.42, 8.76, 7.28], [7.7, 2.94, 4.98], [8.04, 9.76, 1.1]], "O": [[0.89, 2.6, 6.04], [2.24, 10.08, 8.67], [7.1, 5.51, 9.33], [10.86, 7.86, 7.62], [8.53, 6.11, 7.28], [3.31, 9.06, 6.46], [7.03, 2.77, 0.45], [2.05, 1.47, 9.03], [8.86, 1.21, 5.17], [0.01, 4.12, 3.94], [8.65, 0.46, 0.19], [7.51, 9.13, 10.46], [1.26, 8.09, 11.0], [10.36, 1.77, 8.7], [9.93, 6.48, 2.92], [2.38, 1.32, 3.95], [9.11, 10.97, 2.64], [8.25, 8.9, 7.26], [3.16, 5.13, 1.67], [0.56, 11.07, 10.66], [2.64, 2.45, 1.65], [7.5, 0.38, 8.6], [10.01, 10.18, 9.07], [7.7, 9.96, 4.79], [4.65, 5.37, 7.73], [7.2, 2.22, 3.36], [10.01, 8.77, 4.96], [4.59, 9.32, 9.16], [9.15, 3.83, 10.19], [2.94, 4.05, 10.2], [6.02, 6.2, 2.79], [3.66, 3.64, 5.01], [6.4, 1.91, 6.12], [9.47, 2.69, 2.0], [10.55, 6.2, 5.45], [9.9, 9.28, 0.58], [10.55, 4.2, 7.89], [2.61, 9.86, 3.82], [0.22, 11.06, 4.35], [3.82, 6.51, 5.31], [1.79, 6.79, 3.55], [7.82, 7.27, 4.87], [1.62, 5.23, 6.54], [5.61, 3.2, 9.01], [9.34, 3.58, 5.71], [2.76, 10.12, 0.17], [0.31, 4.75, 1.23], [8.34, 5.43, 1.24], [4.81, 0.98, 8.36], [6.78, 11.01, 1.72], [0.95, 2.44, 11.04], [0.35, 8.87, 2.62], [5.12, 8.72, 4.53], [0.48, 10.51, 7.13], [6.17, 7.34, 6.94], [7.84, 8.2, 2.15], [3.87, 7.71, 2.59], [6.71, 4.45, 6.01], [1.31, 0.06, 1.93], [3.87, 1.48, 10.76], [3.18, 0.58, 6.46], [8.13, 2.94, 8.04], [2.3, 7.64, 8.57], [5.8, 10.12, 6.82], [8.3, 4.64, 3.68], [4.09, 7.37, 11.06], [1.38, 8.14, 5.44], [3.23, 3.15, 7.41], [5.74, 5.2, 0.43]], "Si": [[9.58, 3.22, 8.77], [1.61, 11.09, 3.55]], "Ta": [[6.55, 1.89, 7.95], [9.45, 7.45, 6.47], [1.94, 3.9, 0.72], [11.04, 4.29, 6.05], [7.44, 4.57, 10.97], [3.22, 8.11, 4.34], [0.49, 0.38, 8.77], [8.27, 9.87, 8.9], [7.81, 6.46, 3.12], [7.93, 1.53, 1.53], [3.45, 5.02, 6.33], [4.53, 6.32, 1.46], [9.44, 10.76, 4.43], [3.73, 2.64, 9.18], [4.13, 10.38, 7.63], [0.14, 7.49, 3.9], [6.54, 8.78, 5.65], [3.05, 8.63, 10.1]]}}, "density": {"method": "The volume that VASP's r²SCAN+rVV10 gave after the learned potential's quench.", "known_error": "It was 4% from the measured density (root mean square) in 45 oxide glasses and dense films.", "g_per_cm3": 6.22}, "thermal_conductivity": {"method": "Calculated by the harmonic theory of Allen and Feldman, in r²SCAN+rVV10 without spin, by our plane-wave PAW DFT code. That relaxed the cell's atoms again at its volume, to 0.003 eV/Å, and found its force constants by perturbation theory, at 500 eV and Γ. They were interpolated to 4×4×4 wavevectors, with the long-ranged forces of the Born charges. A mode's diffusivity sums its couplings to the others by the heat flux, and we gave that sum's delta function a Gaussian's standard deviation of 1.2 meV, which is four spacings of the lower half of the modes. The modes have Bose–Einstein statistics, and the structure is frozen at every temperature. Anharmonicity, the long free paths of sound waves, any electrons' heat and a film's interfaces are left out.", "known_error": "It usually reads low, and it failed its check on films. For about 55 bulk oxide glasses at room temperature, it gave a median 0.8 of the measured value, and 0.65 to 1.1 for eight in ten. About a quarter of those were measured as diffusivities, which we multiplied by our own heat capacities. For 19 oxide and nitride films the median was 0.8 too, but that range was 0.5 to 1.6, and it predicted the changes between one laboratory's films no better than assuming none. In–Zn and In–Ga–Zn oxides read 0.45 to 0.75, and no oxide of Hf or Zr could be checked. Other temperatures are nearly unchecked, and the cold values can be much lower still, as Si₃N₄'s was at 100 K.", "at_300_k_w_per_m_k": 0.649, "along_x_y_and_z_at_300_k_w_per_m_k": [0.646, 0.657, 0.644], "by_temperature_w_per_m_k": {"100 K": 0.329, "150 K": 0.449, "200 K": 0.536, "250 K": 0.601, "300 K": 0.649, "400 K": 0.713, "500 K": 0.751, "600 K": 0.775}}, "dielectric_response": {"method": "Perturbation theory in r²SCAN+rVV10 by our DFT code, on a shifted 2×2×2 mesh, with the ions' part from the harmonic modes at Γ. One soft mode can dominate that part in a cell.", "known_error": "These weren't themselves checked against measurements. In 356 oxide cells both constants were a median 2% above those of a method in VASP, whose static constant erred by about 25% against measured oxides. That one was 1.6 to 1.8 times too high for five of nine films with much La or Zr, and only 0.4 to 0.6 of the four highest measured constants, those of Nb₂O₅, SrTa₂O₆, LaLuO₃ and a bismuth borate.", "electronic_dielectric_constant": 4.2, "static_dielectric_constant": 19.3, "mean_born_charges_e": {"Nb": 5.94, "O": -2.46, "Si": 4.27, "Ta": 6.32}}, "run_times": ["r²SCAN+rVV10 relaxation, perturbation theory with a field and Allen–Feldman sums in our DFT code (97 atoms): 463 s on 16 vCPUs (AMD EPYC)."]}